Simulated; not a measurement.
{"formula": "Cs4AgAuO", "space_group": "P2_1/m", "property": "relaxed structure and formation energy", "method": {"name": "r²SCAN", "program": "our DFT code", "known_error": "On alloys and other crystals with few anions or none in our tests, it missed measured formation enthalpies by 0.05 eV per atom and volumes by 1.5% on average. Its competing phases and elements may have used any of our builds. Put on one zero, their energies agreed within 0.13 meV per atom in nine of ten, but about one magnetic run in fifty ended in another state."}, "notes": ["The values with spin–orbit coupling rest on a further run, with no atom moved. All the others leave it out. In our tests on six compounds, our DFT code and VASP differed by 0.01 eV per atom on average in the coupling's effect on the formation energy.", "The hull is built from a list of measured and predicted phases of these elements, in the same method. Most of those were relaxed by a learned potential and then loosely by DFT, which in a few left the potential's cell as it was.", "In our tests the cohesive energies of 22 transition metals missed by 0.4 eV per atom on average, and a compound carries its elements' errors in proportion.", "A label such as Cs1 counts that element's sites, in the structure's order.", "The formation energy is relative to bcc Cs, fcc Ag, fcc Au and O₂ molecules.", "Our list of phases has no other structure of this formula, so none was compared.", "r²SCAN puts Cu's and Ag's filled d levels too high, so such a compound's gap is typically 0.6 to 1.1 eV too narrow, and can close."], "caution": "Some of these results are doubtful; see the notes after them.", "structure": {"cell": {"a": 7.506, "b": 8.063, "c": 11.328, "beta": 112.38}, "sites": [["Cs", "2e", 0.1323, 0.25, 0.4578], ["Cs", "2e", 0.0861, 0.25, 0.8397], ["Cs", "4f", 0.5398, -0.0008, 0.7679], ["Ag", "2e", 0.8173, 0.25, 0.0888], ["Au", "2e", 0.6796, 0.25, 0.5302], ["O", "2e", 0.3064, 0.25, 0.7103]], "relaxed_in": "r²SCAN", "before_relaxation": {"source": "a calculated one from the Alexandria database", "space_group": "P2_1/m", "cell": {"a": 8.576, "b": 8.311, "c": 10.72, "beta": 108.44}, "sites": [["Cs", "2e", 0.0882, 0.25, 0.4387], ["Cs", "2e", 0.0892, 0.25, 0.8524], ["Cs", "4f", 0.4801, 0.0085, 0.7426], ["Ag", "2e", 0.7706, 0.25, 0.0628], ["Au", "2e", 0.7183, 0.25, 0.5561], ["O", "2e", 0.2679, 0.25, 0.6895]]}}, "values": {"formation_energy_eV_per_atom": -0.522, "energy_above_hull_meV_per_atom": 93, "cohesive_energy_eV_per_atom": 2.22, "band_gap_eV": 1.56, "gap_is_direct": false, "least_direct_gap_eV": 1.65, "density_g_per_cm3": 4.47, "volume_Å3_per_atom": 45.28, "magnetic_order": "none", "formation_energy_with_spin_orbit_eV_per_atom": -0.503, "band_gap_with_spin_orbit_eV": 1.52, "least_direct_gap_with_spin_orbit_eV": 1.61, "dimensions_of_bonding": 3, "is_polar": false, "nearest_neighbours_Å": {"Cs–O": 2.59, "Cs–Au": 3.67, "Cs–Ag": 3.94}, "neighbours": {"Cs1": "1 O at 2.65 Å, 4 Au (1 at 3.79, 1 at 3.87 and 2 at 4.26 Å), 1 Ag at 3.94 Å and 2 Cs at 4.20 Å", "Cs2": "1 O at 2.59 Å, 1 Au at 3.67 Å and 3 Ag (1 at 4.05 and 2 at 4.12 Å)", "Cs3": "1 O at 2.59 Å, 2 Au at 3.73 and 3.82 Å, 2 Ag at 3.98 and 4.14 Å and 2 Cs at 4.02 and 4.05 Å", "Ag": "8 Cs at 3.94 to 4.14 Å", "Au": "9 Cs at 3.67 to 4.26 Å", "O": "4 Cs (3 at 2.59 and 1 at 2.65 Å) [OCs₄ tetrahedron, angles 103 to 117°]"}, "lowest_mixture_of_other_formulas": [{"formula": "Cs11O3", "space_group": "P2_1/c", "share_of_atoms": 0.4, "formation_energy_eV_per_atom": -0.767, "structure_is_from": "the Materials Project"}, {"formula": "Cs6Au4O", "space_group": "P4/mnc", "share_of_atoms": 0.314, "formation_energy_eV_per_atom": -0.594, "structure_is_by_analogy": true}, {"formula": "Cs3AuO", "space_group": "P6_3/mmc", "share_of_atoms": 0.143, "formation_energy_eV_per_atom": -0.85, "structure_is_from": "the Materials Project"}, {"formula": "Ag", "share_of_atoms": 0.143}], "energy_above_that_mixture_meV_per_atom": 93}, "notes_on_the_results": {"notes": ["DFT reaches this structure both by itself and after a learned potential has taken the relaxation's first steps. No distortion of lower symmetry was looked for, except any that an order of spins or orbitals brings, so the crystal may be unstable against one.", "The crystal's relaxation moved far from the starting structure.", "No moments survive from a start with parallel spins.", "The band gap is indirect, from a point near k = (0.03, 0.35, 0.47) to a point near k = (0.5, 0.4, 0). The least direct gap lies at a point near k = (0.5, 0.4, 0). Here k is in the reciprocal axes of the conventional cell."]}, "run_times": {"relaxation_and_ground_state": ["The learned potential PET-MAD, first guess at the structure, which DFT may not use (14 atoms): 11 s on 4 vCPUs (Intel Xeon).", "Our DFT code, r²SCAN single point, 3 runs (14 atoms): from 17 s (12 k-points) to 57 s (18 k-points, spin-polarised) on 4 vCPUs (Intel Xeon), summing to 2.1 min.", "Our DFT code, r²SCAN relaxation, 4 runs (14 atoms): from 9 s (18 k-points, 2 steps) to 22 s (18 k-points, 12 steps) on 16 vCPUs (Intel Xeon), summing to 69 s.", "Our DFT code, r²SCAN relaxation (14 atoms, 12 k-points, 2 steps): 23 s on 4 vCPUs (Intel Xeon).", "Our DFT code, r²SCAN single point with band energies, 3 runs (14 atoms, 18 k-points): from 13 s (bands at 31 k-points) to 19 s (bands at 70 k-points) on 16 vCPUs (Intel Xeon), summing to 47 s.", "Our DFT code, r²SCAN+SOC single point with band energies (14 atoms, 12 k-points, bands at 14 k-points): 25 s on 16 vCPUs (Intel Xeon).", "Together these used 48 vCPU-minutes."]}}